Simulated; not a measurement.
{"formula": "RaSrCl4", "space_group": "P4/mmm", "property": "relaxed structure and formation energy", "method": {"name": "r²SCAN+rVV10", "program": "dft", "known_error": "On compounds with a large volume per atom in our tests, it missed measured formation enthalpies by 0.06 eV per atom and volumes by 1.7% on average."}, "notes": ["A learned potential took the relaxation's first steps, and DFT finished it. No distortion of lower symmetry was looked for, except any that an order of spins or orbitals brings, so the crystal may be unstable against one.", "The values with spin–orbit coupling rest on a further run, with no atom moved. All the others leave it out.", "The hull is built from a list of measured and predicted phases of these elements, in the same method. Most of those were relaxed by a learned potential and then loosely by DFT, which in a few left the potential's cell as it was.", "The formation energy is relative to bcc Ra, fcc Sr (ferromagnetic in r²SCAN+rVV10, unlike the real metal; the moments lower that metal by about 8 meV per Sr atom) and Cl₂ molecules.", "Our list of phases has no other structure of this formula, so none was compared.", "Nearly all the compounds of Ra from which the hull is built are copies of like elements' compounds, so a missing competing phase is likelier than usual.", "Radium has no stable isotope, so this crystal is radioactive.", "The gap of a halide in r²SCAN+rVV10 is typically 25 to 35% too narrow, by our tests."], "structure": {"cell": {"a": 5.08, "c": 7.294}, "sites": [["Ra", "1a", 0, 0, 0], ["Sr", "1d", 0.5, 0.5, 0.5], ["Cl", "4i", 0, 0.5, 0.2665]], "relaxed_in": "r²SCAN+rVV10", "before_relaxation": {"source": "a guess, made by putting other elements into another crystal's structure, with its cell estimated from like compounds, by learned potentials and a fit to DFT's volumes", "space_group": "P4/mmm", "cell": {"a": 5.113, "c": 7.315}, "sites": [["Ra", "1a", 0, 0, 0], ["Sr", "1d", 0.5, 0.5, 0.5], ["Cl", "4i", 0, 0.5, 0.2692]]}}, "values": {"formation_energy_eV_per_atom": -2.921, "energy_above_hull_meV_per_atom": 31, "cohesive_energy_eV_per_atom": 4.4, "band_gap_eV": 5.46, "gap_is_direct": false, "least_direct_gap_eV": 5.52, "density_g_per_cm3": 4.02, "volume_Å3_per_atom": 31.37, "magnetic_order": "none", "formation_energy_with_spin_orbit_eV_per_atom": -2.919, "band_gap_with_spin_orbit_eV": 5.46, "least_direct_gap_with_spin_orbit_eV": 5.52, "dimensions_of_bonding": 3, "is_polar": false, "nearest_neighbours_Å": {"Sr–Cl": 3.06, "Ra–Cl": 3.2}, "neighbours": {"Ra": "8 Cl at 3.20 Å [RaCl₈ cube]", "Sr": "8 Cl at 3.06 Å [SrCl₈ cube]", "Cl": "2 Sr at 3.06 Å and 2 Ra at 3.20 Å"}, "lowest_mixture_of_other_formulas": [{"formula": "Ra2SrCl6", "space_group": "P-62m", "share_of_atoms": 0.75, "formation_energy_eV_per_atom": -2.959, "structure_is_by_analogy": true}, {"formula": "SrCl2", "space_group": "Pnma", "share_of_atoms": 0.25, "formation_energy_eV_per_atom": -2.932, "structure_is_by_analogy": true}], "energy_above_that_mixture_meV_per_atom": 31}, "notes_on_the_results": {"notes": ["Through its 8 Cl, Ra shares edges with 4 Ra and 8 Sr. Through its 8 Cl, Sr shares edges with 8 Ra and 4 Sr.", "The SrCl₂ in the mixture lies 9 meV per atom below a measured form, which is in space group Fm-3m (COD 1541509).", "The relaxed crystal is itself among the listed phases, one built by analogy with a form of BaSrCl₄.", "No moments survive from a start with parallel spins.", "The band gap is indirect, from M to Γ. The least direct gap lies at Γ."]}, "run_times": {"relaxation_and_ground_state": ["The learned potential PET-MAD, first guess at the structure, which DFT may not use (6 atoms): 13 s on 4 vCPUs (AMD EPYC).", "r²SCAN+rVV10 single point, 3 runs (6 atoms): from 11 s (36 k-points) to 26 s (75 k-points, spin-polarised) on 4 vCPUs (Intel Xeon), summing to 51 s.", "r²SCAN+rVV10 relaxation (6 atoms, 75 k-points, 5 steps): 46 s on 4 vCPUs (Intel Xeon).", "r²SCAN+rVV10 single point with band energies, 2 runs (6 atoms, 64 k-points): 10 s (bands at 6 k-points) and 15 s (bands at 39 k-points) on 4 vCPUs (Intel Xeon).", "r²SCAN+rVV10+SOC single point with band energies (6 atoms, 36 k-points, bands at 11 k-points): 69 s on 4 vCPUs (Intel Xeon).", "Together these used 14 vCPU-minutes."]}}